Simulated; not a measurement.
{"material": "amorphous B₅₉N₃₀H₁₁ at 1.821 g/cm³", "nominal_atomic_percent": {"B": 59.0, "H": 11.0, "N": 30.0}, "how_its_cells_were_made": "Learned potentials (NEPs) cooled 6 melts of about 110 atoms (starting temperature 3400 to 3800 K) at 7.4 to 8.3 K/ps, at the stated density. Of several coolings of each, the amorphous one of lowest energy was annealed by the learned potential PET-MAD. The amorphous ones were 4 from NEP89. VASP, in r²SCAN+rVV10 without spin, then relaxed each glass's atoms at 0 K. Springs hindered gas molecules from forming while it was hot. The density is an input. So fast a quench leaves far more dangling bonds than a real film has, and the composition may really crystallise or unmix.", "cell": "Number 3 of 4. One cell's values scatter about the glass's.", "atoms_in_the_cell": {"B": 64, "H": 12, "N": 32}, "structure": {"method": "A learned potential's quench, last relaxed in r²SCAN+rVV10 by our DFT code.", "cubic_cell_side_angstrom": 10.166, "positions_angstrom": {"B": [[8.75, 6.42, 4.4], [3.46, 4.51, 6.68], [5.93, 6.81, 6.78], [4.24, 4.46, 5.12], [7.25, 4.85, 8.44], [6.37, 4.34, 6.95], [5.96, 4.48, 5.19], [8.5, 0.31, 1.06], [4.41, 3.59, 9.31], [8.9, 4.63, 8.76], [9.39, 4.77, 3.05], [9.59, 6.17, 8.47], [2.08, 8.67, 2.09], [6.15, 6.84, 0.99], [2.78, 6.55, 1.42], [3.34, 3.44, 8.09], [1.96, 3.22, 4.24], [6.5, 7.56, 3.44], [9.05, 3.92, 0.9], [0.86, 0.39, 1.1], [6.96, 4.88, 0.17], [5.59, 4.92, 9.23], [7.98, 6.51, 9.4], [2.02, 0.74, 7.06], [0.97, 1.96, 4.57], [0.87, 7.14, 8.13], [1.87, 0.62, 5.35], [3.2, 4.47, 0.06], [9.71, 0.97, 7.07], [0.65, 6.77, 2.69], [4.66, 2.27, 0.15], [1.97, 9.37, 7.81], [9.96, 9.18, 2.75], [3.18, 4.64, 3.87], [7.11, 5.04, 4.1], [8.42, 7.56, 8.2], [9.85, 5.64, 6.67], [3.09, 3.09, 5.54], [2.8, 1.72, 4.38], [4.9, 6.3, 8.1], [4.81, 4.33, 7.82], [1.24, 3.38, 5.83], [0.78, 1.74, 6.36], [7.78, 7.07, 6.59], [9.48, 8.78, 7.69], [8.05, 2.8, 3.66], [2.35, 2.46, 7.1], [3.41, 0.35, 1.14], [3.37, 7.21, 8.05], [9.73, 2.17, 10.14], [7.25, 2.34, 0.52], [7.62, 9.93, 6.39], [6.54, 8.59, 4.8], [5.95, 0.31, 1.09], [4.93, 6.12, 0.09], [5.04, 5.3, 6.44], [3.34, 1.34, 6.05], [6.99, 6.53, 8.04], [1.35, 4.53, 1.78], [9.75, 9.16, 5.22], [4.57, 8.41, 1.83], [8.03, 0.26, 4.07], [2.04, 5.31, 7.0], [2.11, 2.36, 0.45]], "H": [[1.67, 9.7, 4.89], [0.11, 1.7, 3.8], [7.23, 8.93, 1.68], [6.63, 3.5, 5.99], [4.03, 9.21, 8.14], [0.33, 6.34, 9.3], [3.49, 1.41, 3.46], [0.5, 3.95, 9.7], [9.17, 1.2, 8.12], [7.02, 10.12, 7.41], [0.37, 8.29, 5.36], [4.43, 0.91, 6.23]], "N": [[4.67, 9.79, 1.39], [9.15, 9.78, 6.51], [8.85, 6.32, 5.85], [2.12, 9.97, 1.5], [7.37, 6.44, 3.78], [5.81, 7.58, 2.18], [7.55, 3.73, 0.84], [0.85, 1.63, 0.33], [2.15, 4.22, 3.15], [9.77, 9.97, 1.54], [9.68, 3.66, 9.65], [7.47, 6.27, 0.57], [3.2, 8.64, 8.12], [8.49, 1.56, 0.33], [3.6, 5.78, 0.49], [2.06, 3.81, 0.61], [7.23, 9.86, 1.3], [0.81, 4.77, 6.41], [5.94, 1.68, 0.57], [3.4, 1.66, 0.55], [1.47, 6.05, 1.74], [0.87, 8.21, 2.72], [9.99, 4.15, 1.91], [7.91, 1.54, 3.57], [6.6, 7.79, 6.02], [0.71, 8.57, 8.0], [9.82, 6.07, 3.48], [7.07, 9.89, 5.07], [9.19, 9.49, 3.95], [3.25, 7.82, 1.94], [8.24, 4.16, 3.73], [2.11, 6.49, 7.83]]}}, "density": {"method": "It's an input.", "g_per_cm3": 1.82}, "pressure": {"method": "The static pressure at that density, in r²SCAN+rVV10 by our DFT code.", "known_error": "It was within 1.5 GPa of VASP's in 19 films. It depends on the quench, and isn't a prediction of a deposited film's stress.", "gpa": -1.5}, "thermal_conductivity": {"method": "Calculated by the harmonic theory of Allen and Feldman, in r²SCAN+rVV10 without spin, by our plane-wave PAW DFT code. That relaxed the cell's atoms again at its volume, to 0.003 eV/Å, and found its force constants by perturbation theory, at 500 eV and the k-point (¼, ¼, ¼). They were interpolated to 4×4×4 wavevectors, with the long-ranged forces of the Born charges. A mode's diffusivity sums its couplings to the others by the heat flux, and we gave that sum's delta function a Gaussian's standard deviation of 2.2 meV, which is four spacings of the lower half of the modes. The modes have Bose–Einstein statistics, and the structure is frozen at every temperature. Anharmonicity, the long free paths of sound waves, any electrons' heat and a film's interfaces are left out.", "known_error": "It failed its check, and can read far too low. For 17 films of silicon nitride, silicon and carbon at room temperature, it gave a median 0.7 of the measured value, and 0.4 to 1.0 for eight in ten. It told them apart no better than one constant does. Hydrogenated silicon came out at a third of the measured value, and a bulk diamond-like carbon at under a tenth. Three carbon films read 0.8 to 1.5 at room temperature, and 0.4 to 0.9 at 100 K.", "cautions": ["Some of these results are doubtful; see the notes after them."], "at_300_k_w_per_m_k": 1.16, "along_x_y_and_z_at_300_k_w_per_m_k": [1.54, 1.21, 0.735], "by_temperature_w_per_m_k": {"100 K": 0.358, "150 K": 0.588, "200 K": 0.806, "250 K": 1.0, "300 K": 1.16, "400 K": 1.41, "500 K": 1.58, "600 K": 1.69}, "notes_on_the_results": {"cautions": ["In this cell, halving or doubling the Gaussian changes the value at 100 K by 12%."]}}, "dielectric_response": {"method": "Perturbation theory in r²SCAN+rVV10 by our DFT code, on a shifted 2×2×2 mesh, with the ions' part from the harmonic modes at Γ. One soft mode can dominate that part in a cell.", "known_error": "These weren't checked against measurements, and defect levels in a quenched cell's gap can inflate them. In 16 cells the electronic constant was a median 7% above that of a method in VASP, and the static one 11%.", "electronic_dielectric_constant": 5.06, "static_dielectric_constant": 7.24, "mean_born_charges_e": {"B": 1.1, "H": -0.06, "N": -2.18}}, "notes_on_the_results": {"remarks": ["2 of the 6 melts ended with crystallites or stacked layers, and are left out."]}, "run_times": ["r²SCAN+rVV10 relaxation, perturbation theory with a field and Allen–Feldman sums in our DFT code (108 atoms): 530 s on 16 vCPUs (AMD EPYC)."]}